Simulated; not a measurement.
{"formula": "Ca6AgIn3", "space_group": "P2_1/m", "property": "electric field gradients and quadrupole couplings", "method": {"name": "r²SCAN", "program": "dft", "known_error": "In our tests on 74 crystals, 83 quadrupole couplings of various elements lay typically 10% from the measured ones, and within 25% four times in five, though small ones can be far off."}, "notes": ["The gradients are for atoms at rest. Vzz is the tensor's principal value of largest size. A coupling is the size of eQVzz/h, for the isotope's tabulated quadrupole moment Q (Stone, IAEA, INDC(NDS)-0833, 2021). A site's number counts its element's sites in the structure's order.", "Spin–orbit coupling is left out, which can move the gradients at and beside In. In our tests it moved some heavy elements' by next to nothing, and Bi's in Bi₂Se₃ by over half."], "caution": "Some of these results are doubtful; see the notes after them.", "structure": {"cell": {"a": 9.466, "b": 5.406, "c": 12.387, "beta": 111.45}, "sites": [["Ca", "2e", 0.0246, 0.25, 0.4201], ["Ca", "2e", 0.2586, 0.25, 0.0011], ["Ca", "2e", 0.3655, 0.25, 0.3549], ["Ca", "2e", 0.3832, 0.25, 0.6435], ["Ca", "2e", 0.6578, 0.25, 0.1778], ["Ca", "2e", 0.8288, 0.25, 0.8392], ["Ag", "2e", 0.5449, 0.25, 0.9091], ["In", "2e", 0.0828, 0.25, 0.7209], ["In", "2e", 0.736, 0.25, 0.5265], ["In", "2e", 0.9749, 0.25, 0.1326]], "relaxed_in": "r²SCAN", "starting_structure": "a calculated one from the Alexandria database"}, "values": {"sites": {"Ca1": {"Vzz_1e21_V_per_m2": 0.45, "asymmetry": 0.79, "isotope": "43Ca", "quadrupole_coupling_size_MHz": 0.446, "highest_NQR_line_MHz": 0.089}, "Ca2": {"Vzz_1e21_V_per_m2": 0.5, "asymmetry": 0.9, "isotope": "43Ca", "quadrupole_coupling_size_MHz": 0.49, "highest_NQR_line_MHz": 0.096}, "Ca3": {"Vzz_1e21_V_per_m2": -0.38, "asymmetry": 0.13, "isotope": "43Ca", "quadrupole_coupling_size_MHz": 0.375, "highest_NQR_line_MHz": 0.08}, "Ca4": {"Vzz_1e21_V_per_m2": -1.43, "asymmetry": 0.4, "isotope": "43Ca", "quadrupole_coupling_size_MHz": 1.41, "highest_NQR_line_MHz": 0.297}, "Ca5": {"Vzz_1e21_V_per_m2": -0.98, "asymmetry": 0.13, "isotope": "43Ca", "quadrupole_coupling_size_MHz": 0.971, "highest_NQR_line_MHz": 0.208}, "Ca6": {"Vzz_1e21_V_per_m2": -1.57, "asymmetry": 0.34, "isotope": "43Ca", "quadrupole_coupling_size_MHz": 1.55, "highest_NQR_line_MHz": 0.328}, "Ag": {"Vzz_1e21_V_per_m2": 4.16, "asymmetry": 0.36}, "In1": {"Vzz_1e21_V_per_m2": -5.21, "asymmetry": 0.17, "Vzz_axis": "at 72° to its shortest bond (to Ca)", "isotope": "115In", "quadrupole_coupling_size_MHz": 97.3, "highest_NQR_line_MHz": 16.2}, "In2": {"Vzz_1e21_V_per_m2": -12.3, "asymmetry": 0.47, "Vzz_axis": "along b", "isotope": "115In", "quadrupole_coupling_size_MHz": 230, "highest_NQR_line_MHz": 37.7}, "In3": {"Vzz_1e21_V_per_m2": -9.14, "asymmetry": 0.44, "Vzz_axis": "at 60° to its shortest bond (to Ca)", "isotope": "115In", "quadrupole_coupling_size_MHz": 171, "highest_NQR_line_MHz": 28.0}}}, "ground_state": {"method": "r²SCAN", "program": "dft", "energy_above_hull_meV_per_atom": 35, "magnetic_order": "none"}, "notes_on_the_results": {"notes": ["By Löwdin's projections, In1's p orbital along the axis of Vzz holds 0.89 electrons, and the two across it 0.80 each on average; In2's p orbital along the axis of Vzz holds 1.11 electrons, and the two across it 0.90 each on average; In3's p orbital along the axis of Vzz holds 1.06 electrons, and the two across it 0.79 each on average. These counts move charge from anions to cations, so they compare only between sites with like neighbours, and to about 0.03 electron. In our tests such counts followed large changes of a gradient, but not always those of about 10%.", "At Ca1, Ca2, Ca3, Ca4, Ca5, Ca6 and Ag, a coarser mesh of k-points may change the gradient by up to a quarter, or by 0.04 × 10²¹ V/m² where it is small.", "Where the asymmetry is near 1, Vzz's sign and axis say little."]}, "run_times": {"this_property": ["r²SCAN single point with electric field gradients, 2 runs (20 atoms): 14 s (160 k-points) and 26 s (324 k-points) on 16 vCPUs (AMD EPYC).", "r²SCAN single point (20 atoms, 160 k-points): 48 s on 16 vCPUs (Intel Xeon).", "Together these used 23 vCPU-minutes."]}}